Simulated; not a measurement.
{"formula": "Zr2Pt2GaBi", "space_group": "I-42d", "property": "point defect", "of": {"defect": "Pt vacancy"}, "method": {"name": "r²SCAN supercell at one k-point, searched from several starting structures in PBEsol, corrected for its size, and set against HSE06's band edges", "program": "VASP 6.6.1, with our DFT code for the band edges and the permittivity, and pydefect 0.10.1 for the correction"}, "notes": ["The remaining notes are on the crystal's structure and ground state.", "In an intermetallic compound, boride, carbide or silicide of a transition metal, the gap in r²SCAN can be too wide as well as too narrow.", "With spin–orbit coupling a gap in r²SCAN is usually too narrow, so it needn't be nearer the real one than the gap without."], "caution": "Some of these results are doubtful; see the notes after them.", "structure": {"cell": {"a": 6.359, "c": 12.672}, "sites": [["Zr", "8c", 0, 0, 0.2442], ["Pt", "8d", 0.2343, 0.25, 0.125], ["Ga", "4a", 0, 0, 0], ["Bi", "4b", 0, 0, 0.5]], "relaxed_in": "r²SCAN", "starting_structure": "a calculated one from the Open Quantum Materials Database"}, "values": {"host_band_gap_eV": 1.25, "stable_charges": [0], "further_charges_may_be_stable": true, "transition_levels": [], "formation_energy_with_fermi_level_at_valence_band_top_eV": {"+2": 1.88, "+1": 1.64, "0": 1.57, "-4": 6.85}, "formation_energy_with_fermi_level_in_mid_gap_eV": 1.57, "growth_for_these_energies": {"favours_the_defect": "most", "chemical_potentials_from_elements_at_0_K_eV": {"Pt": -1.76}, "in_equilibrium_with": ["solid ZrPtGa from the Materials Project", "solid ZrBi₂ from the Materials Project", "solid Zr₅GaBi₃ (structure by analogy)"]}, "opposite_growth": {"chemical_potentials_from_elements_at_0_K_eV": {"Pt": -0.95}, "in_equilibrium_with": ["elemental Bi", "solid ZrPt₃ from the Materials Project", "solid Pt₂ZrGa from our own calculations"], "adds_to_formation_energy_eV": 0.81}}, "ground_state": {"method": "r²SCAN", "program": "our DFT code", "energy_above_hull_meV_per_atom": 0, "magnetic_order": "none"}, "notes_on_the_results": {"notes": ["Charges from +2 to −4 were calculated, in a supercell of 60 atoms whose images lie 11.9 Å apart. There, at one mean-value k-point, away from Γ, VASP relaxed 17 defect structures with PBEsol, and then, with r²SCAN, the best at each charge that the defect held. A relaxation stops, often at its first step in the second functional, once it is predicted to gain under 4 meV more in the first or 8 meV in the second, and that gain is counted. One that runs out of steps may have up to 50 meV left. The size correction (after Kumagai and Oba) uses a static permittivity of 22.", "Aligned by the mean electrostatic potential, HSE06's valence-band top lies 0.17 eV below r²SCAN's, and its conduction-band bottom 0.02 eV below r²SCAN's, whose gap is 1.09 eV with the supercell's settings. These values leave out spin–orbit coupling, which narrows the ground state's gap by 0.14 eV. Unless it is said below, a deep level stays put while those edges move, so its depth changes by that edge's shift.", "The defect is neutral at every Fermi level, with no level in the gap. No positive state was found to be stable in the gap (though the crossing (+1/0) lies only 0.07 eV inside the valence band). No negative state was found to be stable in the gap (though the crossing (0/−4) lies only 0.07 eV inside the conduction band).", "At a charge of 0, its 4 nearest Zr (at first 2.65 to 2.85 Å away) move about 0.15 Å inwards, its 2 nearest Ga (at first 2.69 Å away) move by under 0.05 Å on average, and its 2 nearest Bi (at first 2.81 Å away) move about 0.1 Å inwards.", "These further numbers aren't settled. A state at a charge of −1 isn't counted, since a carrier is too loosely held for this method to be trusted on its energy. If it is counted, then by r²SCAN's own states, at +2, +1, 0, −1, −2, −3 and −4, (0/−1) lies 0.14 eV below the conduction-band bottom. A carrier in a wide orbital is counted from its band edge there, and moves with it from r²SCAN to HSE06. The energy of so spread an electron depends on the cell. At its one k-point, the perfect crystal's lowest empty level lies 0.15 eV above the conduction-band bottom.", "At a charge of +2, +1 and −4, where it isn't stable, the last carriers may be the band's own, which only so small a cell holds near the defect. The size correction reaches 1.7 eV, so the energy at a charge of −4 is less sure."], "on_the_method": {"known_error": "This sort of defect wasn't checked systematically, but donors' levels deeper than 0.1 eV were 0.4 eV from measured ones on average, and anion vacancies' 0.6 eV; formation energies were 0.5 eV off for Schottky and Frenkel pairs, nearly all in halides, and a like calculation of neutral oxygen vacancies was 0.8 eV off."}}, "run_times": {"this_property": ["Our DFT code, r²SCAN single point (12 atoms, 32 k-points): 12 s on 4 vCPUs (AMD EPYC).", "Our DFT code, HSE06 single point with band energies (12 atoms, 75 k-points, bands at 1 k-point): 83 s on 16 vCPUs (AMD EPYC).", "Our DFT code, r²SCAN single point with band energies (12 atoms, 75 k-points, bands at 4 k-points): 15 s on 4 vCPUs (AMD EPYC).", "Our DFT code, r²SCAN DFPT Γ-point phonons, permittivity and Born charges with their ground state (12 atoms, 5×5×5 k-mesh, further k-points of its own for the field's response): 84 s on 16 vCPUs (AMD EPYC).", "pydefect, finite-size charge corrections, 24 runs: 2 to 3 s each on 4 vCPUs, summing to 61 s.", "Its runs, timed or not, include those on the perfect crystal, and any on an element, but not those behind its hull of competing phases."]}}